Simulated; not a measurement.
{"material": "amorphous SiO₂/largely crystalline HfO₂ with an oxide layer of 50% Ta and 50% Zr, at 10.9×10¹⁴ cations/cm²", "family": "thinner and thicker dipole layers between amorphous silica and largely crystalline hafnia", "design": {"dopant": "Ta", "codopant": "Zr", "share": 50, "cations": 12}, "added_cations_1e14_per_cm2": {"Ta": 5.44, "Zr": 5.44}, "method": "Learned potentials made this structure. NEP89 quenched the two films, and PET-MAD relaxed them, and then, with every mass set to 25 u, melted the middle of the stack at 5000 K, held it at 3200 K for 4.5 ps, cooled it to 1400 K in 9 ps and then to 100 K, and relaxed it. r²SCAN at 500 eV (PAW, Γ point, dipole correction) then relaxed it for up to 12 steps, towards 0.12 eV/Å. Atoms tagged 0 stayed where the potentials put them, and those tagged 2 moved as one body. The undoped stacks' and crystalline oxides' values were calculated beforehand in the DFT code, with the same PAW files. A threshold shift is the vacuum step of a blank, which is the same stack with a layer of HfO₂, less this stack's. The blank's layer has as many cations as this one. What HSE06 adds to the blank is taken from a blank with eight. No cell was tested for whether bonds still join the silica to the hafnia.", "check_against_measurements": "At this dose the method failed its check. With La, Al and Y, mean shifts from the blank were 0.37 V off, where predicting no shift gives 0.29, though the three came out in the measured order. From the stack with no layer, which wasn't the check's zero, they were 0.20 V off. The measured values were interpolated or scaled from other doses, and the other elements and quantities are unchecked at this one. Measured with Ta alone, in other stacks: about +0.1 V from a cap of unknown dose (Sato et al., VLSI Symposium 2008). No measured shift was compared for Zr.", "limits": "There is no silicon channel, gate metal or fixed charge, and the layer was put at the interface by hand. The potentials have no explicit long-range electrostatics. PET-MAD's energies favour large dipoles more than r²SCAN's do, so it probably exaggerates differences between layers. The slab's free faces can set its gap. The melt's height is fixed by an assumed volume for each oxide, which the added thickness mostly repeats.", "note": "This is one small glass. Its step scatters from glass to glass by 0.6 to 1.2 V, depending on the layer, so only the mean of many is a prediction. A state's shares are as the DFT code divides it among the atoms, and another division would give other shares.", "zero_of_the_shifts": "The blank only adds HfO₂ to HfO₂, which should shift nothing, yet its vacuum step lies 0.41 ± 0.05 V from that of the stack with no layer, for an unknown cause. So the zero of these shifts is unsure by about that much, and those from the blank were mostly more negative than the measured ones. This layer's mean shift is negative from the blank and positive from the stack with no layer, so the calculation doesn't show which way it moves a threshold.", "threshold_shift_of_all_cells_V": {"mean": -0.177, "standard_error": 0.065, "cells": 128, "mean_from_the_stack_with_no_layer": 0.232}, "r2SCAN": {"vacuum_step_hafnia_less_silica_eV": -1.919, "slab_gap_eV": 3.578, "highest_filled_state_shares": {"Si": 0.01, "O": 0.95, "Hf": 0.01, "Ta": 0.0, "Zr": 0.03}, "lowest_empty_state_shares": {"Si": 0.0, "O": 0.34, "Hf": 0.05, "Ta": 0.57, "Zr": 0.04}, "threshold_shift_V": 0.295, "largest_force_left_eV_per_angstrom": 0.058, "dopants": {"Ta": {"effective_coordination_number": 4.84, "oxygen_bond_angstrom": 1.928, "share_of_its_oxygens_on_Si": 0.38, "share_of_its_oxygens_on_Hf": 0.38}, "Zr": {"effective_coordination_number": 5.27, "oxygen_bond_angstrom": 2.076, "share_of_its_oxygens_on_Si": 0.33, "share_of_its_oxygens_on_Hf": 0.48}}, "Si_O_Si_bridges": 38, "oxygens_on_one_Si": 20, "O_O_bonds": 0}, "structure_from_the_learned_potentials": {"cell_angstrom": [10.5, 10.5, 31.0], "elements": "Si Si O O O O Si Si O Si Si Si O O Si O O O O O Si Si Si O Si Si O O Si Si O Si O O O O O Si Si O O O O O O O O O O O Si O Si O O O Si O O O Si O O O O O O O O Si Si O O O O O Hf Hf Hf O O O Hf O O O O O Hf O Hf O Hf O O O O Hf O O Hf O Hf Hf Hf O O Hf Hf O Hf O O O O O Hf O O O O O Hf Hf Hf O Hf O Hf O O O O O O Hf O O O O O Hf O Hf O Ta O O Zr O O O Ta O O Zr O Zr Zr O O O Ta O O O Zr O O O O Ta Ta O O O O O O O Zr Ta O", "tags": "111011101000100000101010100111110001000011100110010010100101111001100101112111111212122221212121122212221112112222121112212121122211112222221121111111111111111111111111111111111111111", "positions_angstrom": [[3.035, 4.48, 12.752], [8.029, 1.127, 9.167], [2.0, 5.773, 9.603], [2.651, 1.291, 7.228], [4.766, 3.944, 15.4], [7.684, 0.852, 15.843], [6.247, 4.531, 15.412], [8.625, 1.405, 6.119], [10.138, 9.653, 11.678], [2.862, 2.906, 7.159], [1.826, 6.92, 8.512], [10.411, 3.842, 6.069], [7.345, 3.333, 15.219], [6.499, 3.457, 7.392], [7.624, 4.631, 7.436], [4.256, 3.054, 6.237], [7.015, 5.874, 6.612], [8.949, 10.359, 5.696], [4.57, 0.966, 14.209], [7.37, 8.236, 5.57], [0.129, 0.497, 10.892], [3.783, 0.12, 7.266], [3.114, 4.614, 9.888], [3.461, 9.398, 6.235], [4.696, 9.926, 14.756], [7.291, 8.768, 8.777], [8.755, 1.414, 7.762], [0.362, 4.436, 12.65], [10.082, 3.071, 12.226], [7.747, 3.884, 10.259], [6.652, 5.59, 14.292], [5.435, 5.386, 11.591], [2.096, 7.242, 5.365], [6.136, 8.044, 7.887], [7.091, 1.838, 5.633], [0.506, 7.328, 12.116], [9.135, 4.276, 6.982], [0.604, 6.722, 5.853], [6.324, 7.329, 6.423], [3.176, 3.6, 8.617], [4.652, 4.469, 12.675], [2.648, 3.406, 13.898], [7.232, 2.41, 9.751], [7.843, 4.937, 9.0], [9.776, 2.42, 5.487], [7.851, 8.15, 10.204], [1.521, 8.39, 9.092], [1.421, 3.504, 6.652], [3.222, 7.095, 7.688], [9.141, 3.553, 11.012], [3.409, 7.758, 6.21], [8.639, 8.682, 7.818], [7.682, 6.351, 17.041], [4.869, 7.239, 5.701], [3.011, 8.967, 11.121], [10.0, 7.893, 5.588], [8.78, 8.806, 6.169], [1.448, 0.269, 9.982], [7.026, 10.352, 9.024], [6.793, 4.566, 11.324], [10.447, 5.98, 12.864], [4.296, 8.812, 13.643], [2.602, 3.921, 11.257], [5.224, 0.85, 7.041], [3.758, 9.966, 8.727], [0.487, 1.815, 11.775], [4.55, 5.322, 10.188], [0.204, 5.249, 5.232], [0.657, 6.54, 7.47], [2.492, 9.549, 9.719], [5.748, 2.313, 6.52], [9.277, 0.83, 10.105], [0.998, 4.507, 20.048], [0.882, 7.764, 19.926], [7.876, 2.568, 25.762], [6.016, 0.964, 19.84], [7.519, 6.244, 20.375], [4.878, 4.203, 21.557], [4.837, 7.732, 21.691], [9.913, 8.531, 16.256], [0.931, 2.705, 18.46], [2.626, 6.073, 25.756], [10.256, 7.717, 21.585], [10.318, 2.571, 25.705], [3.372, 1.127, 19.591], [7.878, 6.067, 25.758], [2.619, 9.572, 25.76], [10.272, 7.824, 23.749], [9.022, 7.82, 25.335], [6.578, 4.154, 20.212], [6.436, 9.568, 24.235], [0.906, 2.624, 22.002], [9.023, 0.817, 25.337], [3.128, 7.925, 20.754], [7.549, 4.315, 23.946], [8.257, 0.466, 20.973], [6.275, 9.618, 17.915], [3.77, 0.819, 25.335], [5.022, 0.818, 23.751], [7.551, 0.816, 23.949], [2.215, 2.655, 20.281], [5.022, 7.817, 23.748], [3.77, 7.821, 25.332], [3.772, 4.32, 25.337], [10.049, 0.938, 21.716], [5.971, 9.597, 21.976], [6.223, 6.061, 22.051], [1.186, 6.073, 24.229], [7.245, 9.494, 19.842], [3.769, 5.873, 21.764], [6.436, 6.067, 24.234], [7.55, 7.819, 23.947], [5.022, 4.318, 23.752], [10.273, 0.819, 23.75], [0.472, 9.578, 22.052], [10.319, 6.072, 25.702], [2.487, 6.083, 20.158], [9.117, 4.898, 19.595], [8.93, 6.025, 21.859], [2.3, 7.824, 23.941], [2.301, 0.822, 23.944], [3.173, 10.138, 21.651], [6.435, 2.565, 24.235], [1.425, 10.046, 15.869], [1.183, 9.573, 24.23], [6.209, 2.45, 22.083], [4.697, 0.807, 21.637], [10.314, 9.573, 25.705], [1.187, 2.572, 24.232], [2.625, 2.572, 25.761], [3.65, 9.235, 18.633], [0.702, 0.779, 20.118], [0.989, 6.066, 22.086], [3.638, 2.548, 21.864], [5.061, 9.568, 25.703], [9.023, 4.317, 25.333], [5.067, 2.568, 25.709], [5.068, 6.072, 25.708], [7.871, 9.568, 25.768], [2.301, 4.321, 23.946], [3.501, 6.393, 18.512], [10.152, 4.47, 21.604], [10.273, 4.318, 23.747], [2.129, 9.553, 19.959], [8.877, 2.817, 21.622], [7.442, 2.391, 20.392], [7.648, 7.02, 18.481], [0.132, 6.236, 14.488], [6.128, 7.483, 14.063], [1.254, 10.126, 17.954], [4.842, 7.095, 15.648], [6.63, 5.148, 16.891], [8.815, 2.231, 15.365], [10.17, 0.697, 16.089], [9.649, 3.21, 16.753], [7.841, 9.482, 16.548], [9.23, 5.773, 16.927], [3.826, 7.717, 17.144], [10.23, 0.962, 18.139], [8.719, 10.014, 18.403], [5.606, 6.878, 12.157], [7.869, 8.566, 13.109], [0.26, 6.892, 16.211], [9.367, 2.484, 13.583], [6.03, 7.776, 20.122], [8.929, 6.245, 12.329], [2.504, 8.068, 12.791], [6.202, 9.477, 15.099], [8.622, 2.247, 18.967], [1.928, 7.804, 16.368], [2.591, 6.035, 13.016], [10.328, 4.309, 18.222], [3.684, 2.344, 15.146], [4.423, 1.916, 16.911], [2.136, 1.404, 15.614], [8.513, 8.17, 20.706], [3.756, 9.813, 16.121], [7.532, 7.516, 15.92], [3.526, 4.145, 19.973], [1.028, 5.558, 17.533], [4.639, 0.434, 18.109], [8.969, 8.116, 11.765], [1.562, 9.24, 14.06]]}, "structure_after_r2SCAN": {"cell_angstrom": [10.5, 10.5, 31.0], "elements": "Si Si O O O O Si Si O Si Si Si O O Si O O O O O Si Si Si O Si Si O O Si Si O Si O O O O O Si Si O O O O O O O O O O O Si O Si O O O Si O O O Si O O O O O O O O Si Si O O O O O Hf Hf Hf O O O Hf O O O O O Hf O Hf O Hf O O O O Hf O O Hf O Hf Hf Hf O O Hf Hf O Hf O O O O O Hf O O O O O Hf Hf Hf O Hf O Hf O O O O O O Hf O O O O O Hf O Hf O Ta O O Zr O O O Ta O O Zr O Zr Zr O O O Ta O O O Zr O O O O Ta Ta O O O O O O O Zr Ta O", "tags": "111011101000100000101010100111110001000011100110010010100101111001100101112111111212122221212121122212221112112222121112212121122211112222221121111111111111111111111111111111111111111", "positions_angstrom": [[3.016, 4.408, 12.736], [8.047, 1.106, 9.168], [2.001, 5.779, 9.61], [2.651, 1.291, 7.228], [4.668, 3.909, 15.382], [7.65, 0.74, 15.792], [6.163, 4.458, 15.416], [8.625, 1.405, 6.119], [10.148, 9.615, 11.719], [2.862, 2.906, 7.159], [1.826, 6.92, 8.512], [10.411, 3.842, 6.069], [7.229, 3.226, 15.245], [6.499, 3.457, 7.392], [7.624, 4.631, 7.436], [4.256, 3.054, 6.237], [7.015, 5.874, 6.612], [8.949, 10.359, 5.696], [4.526, 0.891, 14.164], [7.37, 8.236, 5.57], [0.128, 0.452, 10.921], [3.783, 0.12, 7.266], [3.093, 4.602, 9.886], [3.461, 9.398, 6.235], [4.652, 9.855, 14.726], [7.291, 8.768, 8.777], [8.755, 1.414, 7.762], [0.317, 4.392, 12.7], [10.044, 3.041, 12.216], [7.76, 3.866, 10.241], [6.602, 5.5, 14.293], [5.427, 5.297, 11.592], [2.096, 7.242, 5.365], [6.136, 8.044, 7.887], [7.091, 1.838, 5.633], [0.501, 7.257, 12.116], [9.135, 4.276, 6.982], [0.604, 6.722, 5.853], [6.324, 7.329, 6.423], [3.176, 3.6, 8.617], [4.634, 4.352, 12.645], [2.595, 3.309, 13.844], [7.252, 2.391, 9.747], [7.843, 4.937, 9.0], [9.776, 2.42, 5.487], [7.831, 8.143, 10.208], [1.513, 8.396, 9.077], [1.421, 3.504, 6.652], [3.222, 7.095, 7.688], [9.178, 3.554, 10.96], [3.409, 7.758, 6.21], [8.639, 8.682, 7.818], [7.613, 6.277, 17.01], [4.869, 7.239, 5.701], [3.025, 8.895, 11.102], [10.0, 7.893, 5.588], [8.78, 8.806, 6.169], [1.47, 0.246, 10.037], [7.026, 10.352, 9.024], [6.799, 4.506, 11.328], [10.397, 5.939, 12.877], [4.279, 8.726, 13.624], [2.55, 3.899, 11.239], [5.224, 0.85, 7.041], [3.758, 9.966, 8.727], [0.456, 1.775, 11.81], [4.54, 5.271, 10.198], [0.204, 5.249, 5.232], [0.657, 6.54, 7.47], [2.503, 9.528, 9.722], [5.748, 2.313, 6.52], [9.295, 0.772, 10.097], [0.846, 4.458, 20.024], [0.72, 7.758, 19.851], [7.71, 2.56, 25.71], [5.905, 0.962, 19.791], [7.378, 6.239, 20.338], [4.73, 4.193, 21.499], [4.68, 7.738, 21.628], [9.853, 8.475, 16.291], [0.838, 2.674, 18.421], [2.46, 6.064, 25.703], [10.126, 7.709, 21.53], [10.152, 2.562, 25.652], [3.263, 1.11, 19.547], [7.712, 6.058, 25.705], [2.453, 9.563, 25.707], [10.105, 7.815, 23.696], [8.856, 7.811, 25.282], [6.434, 4.14, 20.168], [6.27, 9.559, 24.182], [0.761, 2.598, 21.959], [8.857, 0.808, 25.284], [2.958, 7.883, 20.7], [7.383, 4.306, 23.893], [8.115, 0.466, 20.957], [6.174, 9.577, 17.895], [3.604, 0.81, 25.282], [4.856, 0.809, 23.698], [7.385, 0.807, 23.896], [2.081, 2.621, 20.241], [4.856, 7.808, 23.696], [3.604, 7.812, 25.279], [3.606, 4.311, 25.284], [9.919, 0.925, 21.662], [5.845, 9.587, 21.93], [6.068, 6.064, 22.001], [1.02, 6.064, 24.176], [7.142, 9.489, 19.818], [3.628, 5.858, 21.693], [6.27, 6.058, 24.181], [7.384, 7.811, 23.894], [4.856, 4.31, 23.699], [10.107, 0.81, 23.697], [0.347, 9.566, 22.007], [10.153, 6.063, 25.65], [2.34, 6.046, 20.088], [8.975, 4.876, 19.562], [8.78, 6.016, 21.815], [2.134, 7.815, 23.888], [2.135, 0.814, 23.891], [3.074, 10.091, 21.596], [6.269, 2.556, 24.182], [1.363, 9.985, 15.836], [1.017, 9.564, 24.177], [6.07, 2.44, 22.037], [4.569, 0.796, 21.579], [10.148, 9.564, 25.652], [1.02, 2.563, 24.179], [2.459, 2.563, 25.708], [3.55, 9.194, 18.61], [0.578, 0.751, 20.067], [0.838, 6.058, 22.032], [3.5, 2.529, 21.821], [4.895, 9.559, 25.65], [8.857, 4.308, 25.28], [4.901, 2.559, 25.656], [4.902, 6.063, 25.656], [7.705, 9.56, 25.715], [2.135, 4.313, 23.893], [3.408, 6.36, 18.488], [9.995, 4.457, 21.566], [10.106, 4.309, 23.694], [2.008, 9.52, 19.896], [8.736, 2.807, 21.597], [7.316, 2.384, 20.346], [7.554, 6.997, 18.429], [0.079, 6.219, 14.498], [6.107, 7.407, 14.042], [1.18, 10.108, 17.913], [4.821, 7.037, 15.651], [6.557, 5.072, 16.894], [8.727, 2.16, 15.312], [10.132, 0.643, 16.025], [9.561, 3.103, 16.732], [7.749, 9.397, 16.539], [9.152, 5.68, 16.899], [3.785, 7.673, 17.124], [10.141, 0.943, 18.067], [8.622, 10.01, 18.384], [5.575, 6.792, 12.162], [7.841, 8.518, 13.114], [0.207, 6.848, 16.233], [9.24, 2.458, 13.524], [5.897, 7.772, 20.072], [8.888, 6.215, 12.331], [2.494, 7.987, 12.763], [6.15, 9.399, 15.091], [8.541, 2.243, 18.959], [1.877, 7.75, 16.367], [2.612, 5.963, 13.039], [10.195, 4.267, 18.207], [3.638, 2.272, 15.1], [4.418, 1.861, 16.853], [2.108, 1.339, 15.618], [8.383, 8.157, 20.662], [3.718, 9.745, 16.096], [7.5, 7.43, 15.874], [3.38, 4.116, 19.926], [0.934, 5.531, 17.592], [4.539, 0.395, 18.072], [8.945, 8.089, 11.766], [1.56, 9.161, 14.049]]}, "run_times": ["melt and quench of 2 cells with the learned potential PET-MAD, 64 runs (183 atoms): 2,191 to 5,471 s each on 4 vCPUs (AMD EPYC, Intel Xeon).", "r²SCAN relaxation, 128 runs (183 atoms): 156 to 1,100 s each on 16 vCPUs (AMD EPYC, Intel Xeon).", "HSE06 single point, 4 runs (183 atoms): 549 to 808 s each on 16 vCPUs (AMD EPYC)."]}